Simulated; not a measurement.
{"formula": "CuAlTeSe", "space_group": "I2_12_12_1", "property": "lattice thermal conductivity", "of": {"temperature_K": 300}, "method": {"name": "the phonons' Boltzmann equation with three-phonon, four-phonon and isotope scattering, and wave-like tunnelling between branches, on forces from r²SCAN", "program": "The DFT code, phono3py 4.13 and FourPhonon 1.3, with our own scripts for the force constants", "known_error": "In our test of r²SCAN near 300 K on 44 crystals that are bonded in three dimensions, it lay typically 13% above single crystals' measured values and 50% above polycrystals', and one in ten was off by a factor of 2."}, "notes": ["Te and Se are ordered here on sites with like surroundings, over which a real sample may mix them at random. The conductivity is the ordered model's. Scattering by disorder is left out, so the disordered alloy's may be several times lower, above all where it mixes unlike masses.", "The conductivity is a mean over directions, for the perfect lattice as it is at 0 K, whether or not that survives to this temperature.", "The force constants were fitted to the forces in 178 randomly displaced supercells, with Born charges found by perturbation theory with r²SCAN.", "The strongest bonds set the cubic forces' share, which says little of a loosely held atom.", "The carriers' medians are weighted by the heat that each mode carries, and that of the free path needn't be the product of the other two. These medians follow whichever modes still carry the heat, so more scattering can raise them.", "Branches are counted from the lowest at each wavevector.", "The phonons' mesh has 1,210 wavevectors, and a listed mode's share of the heat is that of all its equivalent wavevectors together. The modes nearest Γ also stand for the longer waves that the mesh misses, so their shares, and those of the lowest frequencies, depend on the mesh.", "Tunnelling between branches is in the conductivity, and is left out of the shares of the heat and of the medians.", "The grains' walls are taken to scatter every phonon. The values by axis within one grain have the bulk crystal's tunnelling.", "Wavevectors q are in the reciprocal axes of the conventional cell.", "The values leave out spin–orbit coupling.", "The remaining notes are on the crystal's structure and ground state.", "r²SCAN puts Cu's and Ag's filled d levels too high, so such a compound's gap is typically 0.6 to 1.1 eV too narrow, and can close.", "With spin–orbit coupling a gap in r²SCAN is usually too narrow, so it needn't be nearer the real one than the gap without."], "structure": {"cell": {"a": 5.835, "b": 5.831, "c": 11.495}, "sites": [["Cu", "4c", 0, 0.25, 0.1362], ["Al", "4c", 0, 0.25, 0.6341], ["Te", "4b", 0.25, 0.0091, 0], ["Se", "4a", 0.7447, 0, 0.25]], "relaxed_in": "r²SCAN", "starting_structure": "a calculated one from the Open Quantum Materials Database"}, "values": {"conductivity_W_per_m_K": 4.9, "conductivity_by_axis_W_per_m_K": {"a": 4.7, "b": 4.9, "c": 5.0}, "isotopically_pure_conductivity_W_per_m_K": 4.9, "conductivity_in_100_nm_grains_W_per_m_K": 2.3, "conductivity_by_axis_within_one_100_nm_grain_W_per_m_K": {"a": 2.3, "b": 2.4, "c": 2.1}, "frequency_below_which_heat_is_carried_in_100_nm_grains_cm-1": {"50%": 43, "90%": 93}, "percent_of_heat_by_the_lowest_three_branches_in_100_nm_grains": 76, "lattice_thermal_diffusivity_mm2_per_s": 3.1, "isochoric_heat_capacity_MJ_per_m3_K": 1.58, "heat_carriers": {"median_free_path_nm": 120, "median_speed_km_per_s": 2.2, "median_lifetime_ps": 47, "percent_of_heat_capacity_that_carries_half_the_heat": 0.49}, "frequency_below_which_heat_is_carried_cm-1": {"50%": 30, "90%": 66}, "percent_of_heat_by_frequency_cm-1": {"0 to 20": 23, "20 to 30": 26, "30 to 40": 18, "40 to 50": 15, "50 to 60": 5, "60 to 70": 3, "70 to 80": 2, "80 to 90": 1, "90 to 100": 1, "over 100": 4}, "percent_of_heat_by_branch": {"1": 39, "2": 33, "3": 16, "4": 2, "5": 3, "6": 1, "7 to 24": 6}, "modes_that_carry_the_most_heat": [{"branch": 1, "at": "q = (0, 0, 1/5)", "equivalent_wavevectors": 2, "frequency_cm-1": 15, "speed_km_per_s": 2.6, "lifetime_ps": 320, "percent_of_heat": 3.2}, {"branch": 2, "at": "q = (1/11, 0, 0)", "equivalent_wavevectors": 2, "frequency_cm-1": 14, "speed_km_per_s": 2.7, "lifetime_ps": 330, "percent_of_heat": 3.1}, {"branch": 3, "at": "q = (0, 0, 1/5)", "equivalent_wavevectors": 2, "frequency_cm-1": 24, "speed_km_per_s": 4.0, "lifetime_ps": 120, "percent_of_heat": 2.8}, {"branch": 2, "at": "q = (0, 0, 1/5)", "equivalent_wavevectors": 2, "frequency_cm-1": 16, "speed_km_per_s": 2.6, "lifetime_ps": 250, "percent_of_heat": 2.5}, {"branch": 2, "at": "q = (1/11, 1/11, 1/5)", "equivalent_wavevectors": 8, "frequency_cm-1": 20, "speed_km_per_s": 2.0, "lifetime_ps": 150, "percent_of_heat": 2.5}, {"branch": 1, "at": "q = (1/11, 1/11, 0)", "equivalent_wavevectors": 4, "frequency_cm-1": 14, "speed_km_per_s": 1.9, "lifetime_ps": 320, "percent_of_heat": 2.4}, {"branch": 2, "at": "q = (0, 1/11, 0)", "equivalent_wavevectors": 2, "frequency_cm-1": 15, "speed_km_per_s": 2.7, "lifetime_ps": 260, "percent_of_heat": 2.4}, {"branch": 1, "at": "q = (0, 1/11, 1/5)", "equivalent_wavevectors": 4, "frequency_cm-1": 14, "speed_km_per_s": 1.9, "lifetime_ps": 260, "percent_of_heat": 2.1}], "heat_capacity_weighted_anharmonic_linewidth_percent_of_frequency": 1.8, "cubic_forces_at_classical_thermal_displacements_percent_of_harmonic": 20, "four_phonon_percent_of_heat_carrying_phonons_scattering": 15, "tunnelling_percent_of_conductivity": 2}, "ground_state": {"method": "r²SCAN", "program": "dft", "energy_above_hull_meV_per_atom": 26, "magnetic_order": "none"}, "notes_on_the_results": {"notes": ["The conductivity would be 18% higher without four-phonon scattering, and 1% lower in the relaxation-time approximation.", "Our own correction for the longest sound waves, which phono3py's mesh samples poorly, gives 16% of the conductivity.", "Tunnelling isn't calculated again for the mean values without four-phonon scattering, with one isotope of each element and in grains, but is held at 0.09 W/(m K).", "By the fitted force constants, the lowest optical mode at Γ is 60 cm⁻¹, with 48% of its kinetic energy on Cu, 30% on Te and 18% on Se; and the lowest mode of the waves that double the cell, at q = (1/2, 1/2, 0), is 47 cm⁻¹, with 59% of its kinetic energy on Te and 33% on Cu.", "A separate calculation of its harmonic spectrum, by frozen waves, found no imaginary mode at its own wavevectors."]}, "run_times": {"this_property": ["Drawing of randomly displaced supercells: 2 s on 4 vCPUs (Intel Xeon).", "r²SCAN single point, 100 runs: from 10 s (32 atoms, 12 k-points) to 23 s (40 atoms, 12 k-points) on 16 vCPUs (AMD EPYC), summing to 24 min.", "r²SCAN single point, 82 runs: from 18 s (24 atoms, 9 k-points) to 40 s (24 atoms, 18 k-points) on 4 vCPUs (AMD EPYC), summing to 38 min.", "r²SCAN DFPT permittivity and Born charges with their ground state (8 atoms, 128 k-points, further k-points of its own for the field's response): 54 s on 16 vCPUs (AMD EPYC).", "phono3py and FourPhonon, phonon Boltzmann transport with three-phonon scattering and randomly sampled four-phonon processes, after a fit of force constants to given forces (8 atoms, 1,210 three-phonon q-points): 2.3 min on 16 vCPUs (AMD EPYC).", "Together these used 9.7 vCPU-hours."]}}